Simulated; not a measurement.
{"series": "Core levels after a step on Si(100)-(2×1), with one H on each dimer atom: SiL₄ binds at Si–H and loses L as HL", "what_changes": "the ligand L", "about": "These values are gathered from the members' own records, and the series may have further members that aren't given here. A pair of members is compared in the methods that have both. The methods disagree on it if two put it in opposite orders, each by more than any stated margin, and it's otherwise too close to tell if one is within that margin. Signs are counted likewise. A percentage is null where the mean size is within the margin. Agreement between methods doesn't show that they're right.", "quantities": [{"quantity": "Si 2p3/2 binding energy from the clean face's vacuum level, in eV", "methods_and_checks": ["Plane-wave PAW DFT in VASP 6.6.1, as the difference of total energies with and without a core hole, corrected on a surface for the hole's periodic images. Each functional takes the same structure, which r²SCAN+rVV10 in our DFT code relaxed, mostly from a learned potential's proposal. Each element's binding energies are tied to one measured line, so the functionals' agreement on their size shows little, and it's their changes between members that test them. The runs have a frozen core, and on our test molecules r²SCAN's 2p shifts of Al, Si, P and S were on average 6 to 7% larger than all-electron PySCF's, by up to 0.6 eV, and some metals' were off by as large a share or more. A small shift whose initial- and final-state parts nearly cancel can be off by a larger one. A member with unlike atoms of an element gives the sort that its note names. Unless the quantity names an element, that atom can be of another element from one member to the next, as the one that binds comes first. Outside metals each face has its own zero, its vacuum level, so a change of binding energy between faces includes that of their potentials, and spectra wouldn't show it as it stands. Members can differ in their site and coverage, and their own records have the known errors."], "members": [{"member": "Cl", "note": "2p3/2 of Si in Cl3Si, bonded to 3 Cl, and to Si of the surface; its sort is unchecked against measurements", "r²SCAN": 107.01, "HSE06": 107.09, "PBEsol": 106.85}, {"member": "OEt", "note": "2p3/2 of Si in C6H15O3Si, bonded to 3 O, and to Si of the surface; its sort is unchecked against measurements", "r²SCAN": 105.98, "HSE06": 106.01, "PBEsol": 105.86}], "agreement": {"margin": 0.1, "all methods": {"on_each_member's_sign": {"agree": 2, "disagree": 0}, "on_each_pair's_order": {"agree": 1, "disagree": 0}}, "HSE06 against r²SCAN": {"on_each_member's_sign": {"agree": 2, "disagree": 0}, "on_each_pair's_order": {"agree": 1, "disagree": 0}, "mean_difference": 0.055, "mean_absolute_difference_as_percent_of_the_mean_size": 0.1, "mean_absolute_difference_in_changes_between_members_as_percent_of_their_mean_size": 4.9}, "PBEsol against r²SCAN": {"on_each_member's_sign": {"agree": 2, "disagree": 0}, "on_each_pair's_order": {"agree": 1, "disagree": 0}, "mean_difference": -0.14, "mean_absolute_difference_as_percent_of_the_mean_size": 0.1, "mean_absolute_difference_in_changes_between_members_as_percent_of_their_mean_size": 3.9}}}, {"quantity": "shift from the substrate's own line, of a surface atom that the species has changed, in eV", "methods_and_checks": ["Plane-wave PAW DFT in VASP 6.6.1, as the difference of total energies with and without a core hole, corrected on a surface for the hole's periodic images. Each functional takes the same structure, which r²SCAN+rVV10 in our DFT code relaxed, mostly from a learned potential's proposal. Each element's binding energies are tied to one measured line, so the functionals' agreement on their size shows little, and it's their changes between members that test them. The runs have a frozen core, and on our test molecules r²SCAN's 2p shifts of Al, Si, P and S were on average 6 to 7% larger than all-electron PySCF's, by up to 0.6 eV, and some metals' were off by as large a share or more. A small shift whose initial- and final-state parts nearly cancel can be off by a larger one. A member with unlike atoms of an element gives the sort that its note names. Unless the quantity names an element, that atom can be of another element from one member to the next, as the one that binds comes first. Outside metals each face has its own zero, its vacuum level, so a change of binding energy between faces includes that of their potentials, and spectra wouldn't show it as it stands. Members can differ in their site and coverage, and their own records have the known errors."], "members": [{"member": "Cl", "note": "2p3/2 of surface Si bonded to 3 Si, and to Si of the species; its sort is unchecked against measurements", "r²SCAN": 0.21, "HSE06": 0.23, "PBEsol": 0.2}, {"member": "OEt", "note": "2p3/2 of surface Si bonded to 3 Si, and to Si of the species; its sort is unchecked against measurements", "r²SCAN": 0.01, "HSE06": 0.03, "PBEsol": 0.01}], "agreement": {"margin": 0.1, "all methods": {"on_each_member's_sign": {"agree": 1, "disagree": 0, "too_close_to_tell": 1}, "on_each_pair's_order": {"agree": 1, "disagree": 0}}, "HSE06 against r²SCAN": {"on_each_member's_sign": {"agree": 1, "disagree": 0, "too_close_to_tell": 1}, "on_each_pair's_order": {"agree": 1, "disagree": 0}, "mean_difference": 0.02, "mean_absolute_difference_as_percent_of_the_mean_size": 18.2, "mean_absolute_difference_in_changes_between_members_as_percent_of_their_mean_size": 0.0}, "PBEsol against r²SCAN": {"on_each_member's_sign": {"agree": 1, "disagree": 0, "too_close_to_tell": 1}, "on_each_pair's_order": {"agree": 1, "disagree": 0}, "mean_difference": -0.005, "mean_absolute_difference_as_percent_of_the_mean_size": 4.5, "mean_absolute_difference_in_changes_between_members_as_percent_of_their_mean_size": 5.0}}}]}